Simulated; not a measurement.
{"formula": "Pb4I3Br5", "space_group": "P3m1", "property": "electric field gradients and quadrupole couplings", "method": {"name": "r²SCAN+rVV10", "program": "dft", "known_error": "In our tests on 74 crystals, 83 quadrupole couplings of various elements lay typically 10% from the measured ones, and within 25% four times in five, though small ones can be far off."}, "notes": ["The gradients are for atoms at rest. Vzz is the tensor's principal value of largest size. A coupling is the size of eQVzz/h, for the isotope's tabulated quadrupole moment Q (Stone, IAEA, INDC(NDS)-0833, 2021). A site's number counts its element's sites in the structure's order.", "Spin–orbit coupling is left out, which can move the gradients at and beside Pb and I. In our tests it moved some heavy elements' by next to nothing, and Bi's in Bi₂Se₃ by over half.", "We haven't compared a gradient at Pb1, Pb2, Pb3 and Pb4 with measurement, so the known error doesn't cover it.", "The remaining notes are on the crystal's structure and ground state.", "Without spin–orbit coupling, the gap in r²SCAN+rVV10 of a halide of Tl or Pb is typically about 10% too narrow.", "With spin–orbit coupling a gap in r²SCAN+rVV10 is usually too narrow, so it needn't be nearer the real one than the gap without."], "structure": {"cell": {"a": 4.474, "c": 26.113}, "sites": [["Pb", "1a", 0, 0, 0], ["Pb", "1a", 0, 0, 0.2559], ["Pb", "1b", "1/3", "2/3", 0.4897], ["Pb", "1b", "1/3", "2/3", 0.745], ["I", "1a", 0, 0, 0.5637], ["I", "1a", 0, 0, 0.8189], ["I", "1b", "1/3", "2/3", 0.074], ["Br", "1b", "1/3", "2/3", 0.3177], ["Br", "1c", "2/3", "1/3", 0.1933], ["Br", "1c", "2/3", "1/3", 0.4278], ["Br", "1c", "2/3", "1/3", 0.6828], ["Br", "1c", "2/3", "1/3", 0.938]], "relaxed_in": "r²SCAN+rVV10", "starting_structure": "a calculated one from the Open Quantum Materials Database"}, "values": {"sites": {"Pb1": {"Vzz_1e21_V_per_m2": 2.88, "asymmetry": 0.0}, "Pb2": {"Vzz_1e21_V_per_m2": 7.34, "asymmetry": 0.0}, "Pb3": {"Vzz_1e21_V_per_m2": 2.89, "asymmetry": 0.0}, "Pb4": {"Vzz_1e21_V_per_m2": 2.79, "asymmetry": 0.0}, "I1": {"Vzz_1e21_V_per_m2": 2.89, "asymmetry": 0.0, "isotope": "127I", "quadrupole_coupling_size_MHz": 48.1, "highest_NQR_line_MHz": 14.4}, "I2": {"Vzz_1e21_V_per_m2": 3.24, "asymmetry": 0.0, "isotope": "127I", "quadrupole_coupling_size_MHz": 53.9, "highest_NQR_line_MHz": 16.2}, "I3": {"Vzz_1e21_V_per_m2": 2.9, "asymmetry": 0.0, "isotope": "127I", "quadrupole_coupling_size_MHz": 48.2, "highest_NQR_line_MHz": 14.5}, "Br1": {"Vzz_1e21_V_per_m2": -3.39, "asymmetry": 0.0, "Vzz_axis": "along c", "isotope": "79Br", "quadrupole_coupling_size_MHz": 25.3, "highest_NQR_line_MHz": 12.6}, "Br2": {"Vzz_1e21_V_per_m2": -3.37, "asymmetry": 0.0, "Vzz_axis": "along c", "isotope": "79Br", "quadrupole_coupling_size_MHz": 25.2, "highest_NQR_line_MHz": 12.6}, "Br3": {"Vzz_1e21_V_per_m2": -2.78, "asymmetry": 0.0, "Vzz_axis": "along c", "isotope": "79Br", "quadrupole_coupling_size_MHz": 20.7, "highest_NQR_line_MHz": 10.4}, "Br4": {"Vzz_1e21_V_per_m2": -2.9, "asymmetry": 0.0, "Vzz_axis": "along c", "isotope": "79Br", "quadrupole_coupling_size_MHz": 21.6, "highest_NQR_line_MHz": 10.8}, "Br5": {"Vzz_1e21_V_per_m2": -2.83, "asymmetry": 0.0, "Vzz_axis": "along c", "isotope": "79Br", "quadrupole_coupling_size_MHz": 21.2, "highest_NQR_line_MHz": 10.6}}}, "ground_state": {"method": "r²SCAN+rVV10", "program": "dft", "energy_above_hull_meV_per_atom": 28, "magnetic_order": "none"}, "notes_on_the_results": {"notes": ["By Löwdin's projections, Br1's p orbital along the axis of Vzz holds 1.82 electrons, and the two across it 1.78 each on average; Br2's p orbital along the axis of Vzz holds 1.83 electrons, and the two across it 1.78 each on average; Br4's p orbital along the axis of Vzz holds 1.82 electrons, and the two across it 1.78 each on average. These counts move charge from anions to cations, so they compare only between sites with like neighbours, and to about 0.03 electron. In our tests an imbalance of under 0.2 electron followed the gradient poorly."]}, "run_times": {"this_property": ["r²SCAN+rVV10 single point with electric field gradients (12 atoms, 144 k-points): 58 s on 4 vCPUs (Intel Xeon).", "r²SCAN+rVV10 single point (12 atoms, 144 k-points): 78 s on 4 vCPUs (Intel Xeon).", "Together these used 9.1 vCPU-minutes."]}}